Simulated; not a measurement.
{"formula": "Na4BiPu3S8", "space_group": "R-3m", "property": "lattice thermal conductivity", "of": {"temperature_K": 300}, "method": {"name": "the phonons' Boltzmann equation with three-phonon, four-phonon and isotope scattering but none by spins, and wave-like tunnelling between branches, on forces from r²SCAN", "program": "The DFT code, phono3py 4.13 and FourPhonon 1.3, with our own scripts for the force constants", "known_error": "In our test of r²SCAN near 300 K on 44 crystals that are bonded in three dimensions, it lay typically 13% above single crystals' measured values and 50% above polycrystals', and one in ten was off by a factor of 2. None of those was a metal or a magnet, or held hydrogen."}, "notes": ["The crystal is taken as perfectly ordered, and any mixing of its elements on one kind of site, as in a solid solution, would usually lower the conductivity, and greatly if their masses differ widely.", "The conductivity is a mean over directions, for the perfect lattice as it is at 0 K, whether or not that survives to this temperature.", "The force constants were fitted to the forces in 80 randomly displaced supercells, with Born charges found by perturbation theory with PBEsol+U, on the crystal as relaxed in that, with a U of 4 eV on Pu.", "The forces are those of the ferromagnetic state that was calculated, at 0 K. Heat that the spins carry is left out, and so is their scattering of phonons. That scattering would lower the lattice's part, above all where the spins are disordered. In our test at 300 K, MnF₂, MnO and MnTe, and NiO and Fe₂O₃ with a U, came out at 0.7 to 1.4 times their measured conductivities, but Cr₂O₃ at 3.4 times.", "The strongest bonds set the cubic forces' share, which says little of a loosely held atom.", "The carriers' medians are weighted by the heat that each mode carries, and that of the free path needn't be the product of the other two. These medians follow whichever modes still carry the heat, so more scattering can raise them.", "Branches are counted from the lowest at each wavevector.", "The phonons' mesh has 441 wavevectors, and a listed mode's share of the heat is that of all its equivalent wavevectors together. The modes nearest Γ also stand for the longer waves that the mesh misses, so their shares, and those of the lowest frequencies, depend on the mesh.", "Tunnelling between branches is in the conductivity, and is left out of the shares of the heat and of the medians.", "This cell is nearly made up of copies of a smaller one, whose branches it folds together, so tunnelling's share isn't settled. In our test, on structures that a learned potential relaxed and with its forces, practically pure MgO, Si and AlN in cells of 16 to 64 atoms got 11 to 25% less conductivity than in their own cells, and up to 22% of it counted as tunnelling, against under 1%.", "An element's sites are numbered in the order in which the structure lists them.", "The heat capacity and the diffusivity too are the vibrations' alone.", "Pu is taken as one isotope, and the defects that radioactive decay leaves in a real crystal, which lower its conductivity, are left out.", "Wavevectors q are in the reciprocal axes of the conventional cell.", "The vibrations are calculated without spin–orbit coupling, which can shift them with such heavy atoms.", "We haven't tested the vibrations of any compound of Np, Pu, Am or Cm against measurement.", "The remaining notes are on the crystal's structure and ground state.", "A partly filled 5f shell has several states in r²SCAN, and a calculation can end in one that is up to 0.1 eV per atom above the lowest, with another gap and another ranking of the magnetic orders.", "r²SCAN puts the filled 5f levels of plutonium too high and the empty ones too low, so the real gap may be much wider than r²SCAN's.", "With spin–orbit coupling a gap in r²SCAN is usually too narrow, so it needn't be nearer the real one than the gap without.", "r²SCAN can choose the wrong magnetic order, or give one to a crystal that really has none."], "caution": "The crystal's structure or ground state is in some doubt; see the notes after the results.", "structure": {"cell": {"a": 8.166, "c": 19.848}, "sites": [["Na", "3a", 0, 0, 0], ["Na", "9e", 0.5, 0, 0], ["Bi", "3b", 0, 0, 0.5], ["Pu", "9d", 0.5, 0, 0.5], ["S", "6c", 0, 0, 0.2436], ["S", "18h", 0.1654, 0.8346, 0.0889]], "relaxed_in": "r²SCAN", "starting_structure": "a calculated one from the Alexandria database"}, "values": {"conductivity_W_per_m_K": 2.2, "conductivity_by_axis_W_per_m_K": {"a": 2.6, "b": 2.6, "c": 1.5}, "isotopically_pure_conductivity_W_per_m_K": 2.2, "conductivity_in_100_nm_grains_W_per_m_K": 1.5, "conductivity_by_axis_within_one_100_nm_grain_W_per_m_K": {"a": 1.9, "b": 1.9, "c": 0.75}, "frequency_below_which_heat_is_carried_in_100_nm_grains_cm-1": {"50%": 51, "90%": 95}, "percent_of_heat_by_the_lowest_three_branches_in_100_nm_grains": 57, "lattice_thermal_diffusivity_mm2_per_s": 1.3, "isochoric_heat_capacity_MJ_per_m3_K": 1.64, "heat_carriers": {"median_free_path_nm": 22, "median_speed_km_per_s": 1.9, "median_lifetime_ps": 11, "percent_of_heat_capacity_that_carries_half_the_heat": 0.97}, "frequency_below_which_heat_is_carried_cm-1": {"50%": 38, "90%": 85}, "percent_of_heat_by_frequency_cm-1": {"0 to 20": 25, "20 to 40": 26, "40 to 60": 22, "60 to 80": 15, "80 to 100": 7, "100 to 120": 0, "120 to 140": 2, "over 140": 4}, "percent_of_heat_by_branch": {"1": 22, "2": 22, "3": 25, "4": 2, "5": 1, "6": 1, "7 to 48": 26}, "modes_that_carry_the_most_heat": [{"branch": 2, "at": "q = (0, 1/7, 1/3)", "equivalent_wavevectors": 6, "frequency_cm-1": 18, "speed_km_per_s": 2.0, "lifetime_ps": 160, "percent_of_heat": 7.6}, {"branch": 1, "at": "q = (0, 1/7, 1/3)", "equivalent_wavevectors": 6, "frequency_cm-1": 17, "speed_km_per_s": 1.9, "lifetime_ps": 160, "percent_of_heat": 6.5}, {"branch": 3, "at": "q = (0, 0, 1/3)", "equivalent_wavevectors": 2, "frequency_cm-1": 18, "speed_km_per_s": 3.1, "lifetime_ps": 140, "percent_of_heat": 5.5}, {"branch": 3, "at": "q = (1/7, 0, 0)", "equivalent_wavevectors": 6, "frequency_cm-1": 27, "speed_km_per_s": 4.0, "lifetime_ps": 24, "percent_of_heat": 5.1}, {"branch": 3, "at": "q = (1/7, 0, 1/3)", "equivalent_wavevectors": 6, "frequency_cm-1": 31, "speed_km_per_s": 3.4, "lifetime_ps": 23, "percent_of_heat": 3.1}, {"branch": 1, "at": "q = (1/7, 0, 2/3)", "equivalent_wavevectors": 6, "frequency_cm-1": 26, "speed_km_per_s": 1.9, "lifetime_ps": 88, "percent_of_heat": 3.0}, {"branch": 2, "at": "q = (1/7, 0, 0)", "equivalent_wavevectors": 6, "frequency_cm-1": 16, "speed_km_per_s": 2.4, "lifetime_ps": 32, "percent_of_heat": 2.5}, {"branch": 3, "at": "q = (1/7, 1/7, 0)", "equivalent_wavevectors": 6, "frequency_cm-1": 46, "speed_km_per_s": 3.5, "lifetime_ps": 11, "percent_of_heat": 1.4}], "heat_capacity_weighted_anharmonic_linewidth_percent_of_frequency": 3.3, "cubic_forces_at_classical_thermal_displacements_percent_of_harmonic": 20, "four_phonon_percent_of_heat_carrying_phonons_scattering": 8, "tunnelling_percent_of_conductivity": null}, "ground_state": {"method": "r²SCAN", "program": "dft", "energy_above_hull_meV_per_atom": 0, "magnetic_order": "ferromagnetic", "kind_of_order_is_decided_in_this_method": false}, "notes_on_the_results": {"notes": ["The conductivity would be 8% higher without four-phonon scattering, and unchanged in the relaxation-time approximation.", "Our own correction for the longest sound waves, which phono3py's mesh samples poorly, gives 12% of the conductivity.", "The grains' walls are taken to scatter every phonon. The conductivity in grains includes 0.20 W/(m K) of tunnelling, which was calculated again with the walls' scattering added to the modes' widths. The values by axis within one grain include tunnelling.", "Tunnelling isn't calculated again for the mean values without four-phonon scattering and with one isotope of each element, but is held at 0.20 W/(m K).", "By the fitted force constants, the lowest optical mode at Γ is 55 cm⁻¹, moving the atoms mostly along c, with 70% of its kinetic energy on Bi and 22% on Pu; and the lowest mode of the waves that double the cell, at q = (0, 0, 3/2), is 34 cm⁻¹, moving the atoms mostly perpendicular to c, with 65% of its kinetic energy on Pu, 20% on Bi and 14% on S (11% on S2). Under 40 cm⁻¹ the fit can be off by tens of cm⁻¹, and can hide a weak instability. A mode can be low because its atoms are heavy, so these shares needn't show which atom is held most loosely.", "A separate calculation of its harmonic spectrum, by frozen waves, found no imaginary mode at its own wavevectors.", "The remaining notes are on the crystal's structure and ground state.", "The ground state's moments on plutonium are the spins alone, without the orbital moments that spin–orbit coupling brings. The real moments on plutonium, and their order, may be quite different, or they may vanish.", "The magnetic order is undecided, since the lowest states are too close to rank with confidence."]}, "run_times": {"this_property": ["Drawing of randomly displaced supercells: 1 s on 4 vCPUs (AMD EPYC).", "r²SCAN single point, 83 runs (spin-polarised): from 59 s (48 atoms, 4 k-points) to 22 min (80 atoms, 12 k-points) on 16 vCPUs, summing to 6.5 h.", "r²SCAN single point, 5 runs (spin-polarised): from 13 min to 22 min (both of those: 80 atoms, 4 k-points) on 32 vCPUs, summing to 88 min.", "r²SCAN single point, with its SCF unconverged, 2 runs (80 atoms, 4 k-points, spin-polarised): 5.9 to 12 min each on 16 vCPUs.", "PBEsol+U single point, 5 runs (16 atoms, spin-polarised): from 4 s (16 k-points, light settings) to 27 s (5×5×5 k-mesh) on 4 vCPUs (AMD EPYC), summing to 62 s.", "PBEsol+U search for the lowest filling of the orbitals, 2 runs (16 atoms, 9 k-points, spin-polarised, light settings): 5 to 33 s each on 4 vCPUs (AMD EPYC).", "PBEsol+U relaxation (16 atoms, 3×3×3 k-mesh, spin-polarised, 6 steps): 61 s on 4 vCPUs (AMD EPYC).", "PBEsol+U single point with band energies (16 atoms, 5×5×5 k-mesh, bands at 35 k-points, spin-polarised): 17 s on 16 vCPUs (AMD EPYC).", "PBEsol+U single point with band energies (16 atoms, 5×5×5 k-mesh, bands at 3 k-points, spin-polarised): 34 s on 4 vCPUs (AMD EPYC).", "PBEsol+U DFPT permittivity and Born charges with their ground state (16 atoms, 50 k-points, 144-point k-mesh for the field's response in a reduced basis, spin-polarised): 3.6 min on 16 vCPUs (Intel Xeon).", "phono3py and FourPhonon, phonon Boltzmann transport with three-phonon scattering and randomly sampled four-phonon processes, after a fit of force constants to given forces (16 atoms, 441 three-phonon q-points): 2.7 min on 16 vCPUs (Intel Xeon).", "Together these used 158 vCPU-hours."]}}